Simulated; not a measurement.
{"formula": "BaSiO3", "space_group": "R-3m", "property": "point defect", "of": {"defect": "Cl on O's site", "site": ["O", "18h", 0.1413, 0.8587, 0.5583]}, "method": {"name": "DD-RSH-CAM supercell at one k-point, with the atoms held where r²SCAN left them after a search in PBEsol, and corrected for its size", "program": "VASP 6.6.1, with our DFT code for the band gap and the permittivities, and pydefect 0.10.1 for the correction", "known_error": "Seventeen donors' levels were 0.19 eV from measured ones on average, but the six deeper than 0.1 eV were 0.4 off and the worst 1.7."}, "notes": ["Charges from +1 to −1 were calculated, in a supercell of 90 atoms whose images lie 10.8 Å apart. There, at one mean-value k-point, away from Γ, VASP relaxed twelve defect structures with PBEsol, and then, with r²SCAN, the best at each charge that the defect held. A relaxation stops, often at its first step in the second functional, once it is predicted to gain under 4 meV more in the first or 8 meV in the second, and that gain is counted. One that runs out of steps may have up to 50 meV left. The size correction (after Kumagai and Oba) uses a static permittivity of 17 to 27 by axis. Of two sites it is on the one that is lowest at a charge of +1, by 0.13 eV in PBEsol. Its other charges were started only there, and on another site its levels may differ.", "Only the nearest neighbours are listed, so longer bonds may be left out.", "In our tests on nine oxides of Zn, Cd or main-group metals, DD-RSH-CAM's gap was always wider than the measured one, by 0.7 eV on average. So this gap may be too wide, and levels may lie nearer one edge or both than is given.", "The remaining notes are on the crystal's structure and ground state.", "A real form can lie above another if it is made at high pressure or temperature. DFT can also misrank two forms, as r²SCAN puts rutile above anatase, and hcp Co above bcc.", "The gap in r²SCAN is typically 20 to 30% too narrow, by our tests."], "caution": "Some of these results are doubtful; see the notes after them.", "values": {"host_band_gap_eV": 6.88, "stable_charges": null, "transition_levels": [{"charges": "+1/-1", "above_valence_band_eV": null, "below_conduction_band_eV": null}]}, "structure": {"cell": {"a": 5.552, "c": 19.967}, "sites": [["Ba", "3a", 0, 0, 0], ["Ba", "6c", 0, 0, 0.2135], ["Si", "3b", 0, 0, 0.5], ["Si", "6c", 0, 0, 0.3806], ["O", "9e", 0.5, 0, 0], ["O", "18h", 0.1413, 0.8587, 0.5583]], "relaxed_in": "r²SCAN", "starting_structure": "a calculated one from the Materials Project"}, "ground_state": {"method": "r²SCAN", "program": "our DFT code", "energy_above_hull_meV_per_atom": 256, "magnetic_order": "none"}, "notes_on_the_results": {"notes": ["VASP then ran DD-RSH-CAM on three of the defect's structures and on the perfect cell, with the atoms held. Those are the states that were stable in r²SCAN or might become so, and the hybrid hasn't tested any other charge. The valence-band top is the perfect cell's highest level, moved by r²SCAN's step from its k-point to the true top, and the gap of 6.9 eV is DD-RSH-CAM's by our DFT code. DD-RSH-CAM's share of exact exchange falls from 100% at short range to 27% at long range, which is the inverse of the crystal's electronic permittivity, and is half way between at 0.3 Å.", "The study in r²SCAN has these doubts. At a charge of −1, but for the move of the conduction-band bottom to HSE06's, electrons are bound hardly more deeply than in the perfect crystal, if at all, and may lie on the host. So that charge isn't counted. Whether a charge more negative than +1 is stable isn't known, since that turns on an energy that this method can't give. The hybrid ran only on its structures, so a level beside a charge of −1 isn't settled here either.", "As the Fermi level rises through the gap, the defect's charge seems to go from +1 to −1. (+1/−1) isn't settled, and came out 4.89 eV above the valence-band top and 1.99 eV below the conduction-band bottom. It takes more than one electron at once (negative U), and there the charge 0 lies 0.17 eV higher.", "Counting from the valence-band top, the study from r²SCAN's energies, in HSE06's gap of 5.3 eV, has (+1/−1) at 4.16 eV. That puts (+1/−1) 1.15 eV below HSE06's conduction-band bottom. Not all of that study's levels are settled.", "At a charge of +1, it has 2 Si at 2.36 to 2.39 Å, 6 O at 2.69 to 2.82 Å and 4 Ba at 2.77 to 2.90 Å, where O had 2 Si at 1.79 to 1.83 Å, 4 O at 2.35 to 2.63 Å and 4 Ba at 2.80 to 2.84 Å, and lies 0.5 Å off the site. At a charge of −1, it has 2 Si at 2.29 to 2.59 Å, 2 O at 2.73 Å and 4 Ba at 2.76 to 2.90 Å, where O had 2 Si at 1.79 to 1.83 Å, 2 O at 2.35 Å and 4 Ba at 2.80 to 2.84 Å, and lies 0.4 Å off the site.", "At a charge of −1, DD-RSH-CAM leaves a force of 0.7 eV/Å, net of any in the perfect cell, on an atom, so that state might gain up to some tenths of an eV by relaxing.", "The remaining notes are on the crystal's structure and ground state.", "The crystal lies 256 meV per atom above another structure of this formula, one from the Materials Project in space group C2/c."]}, "run_times": {"this_property": ["Our DFT code, r²SCAN DFPT permittivity and Born charges with their ground state (15 atoms, 4×4×4 k-mesh, further k-points of its own for the field's response): 9 s on 16 vCPUs (AMD EPYC).", "Our DFT code, RPA@r²SCAN dielectric matrix at one q-point with its ground state (15 atoms, 4 k-points, 741 empty bands, 150 eV screening cutoff): 12 s on 16 vCPUs (AMD EPYC).", "Our DFT code, DD-RSH-CAM single point (15 atoms, 36 k-points): 19 s on 16 vCPUs (AMD EPYC).", "Our DFT code, DD-RSH-CAM's screened stand-in single point with band energies (15 atoms, 36 k-points, bands at 1 k-point): 31 s on 16 vCPUs (AMD EPYC).", "Our DFT code, r²SCAN single point (15 atoms, 4×4×4 k-mesh): 9 s on 4 vCPUs (AMD EPYC).", "Our DFT code, HSE06 single point with band energies (15 atoms, 36 k-points, bands at 1 k-point): 25 s on 16 vCPUs (AMD EPYC).", "Our DFT code, r²SCAN single point with band energies (15 atoms, 128 k-points, bands at 4 k-points): 8 s on 4 vCPUs (AMD EPYC).", "Our DFT code, r²SCAN DFPT Γ-point phonons, permittivity and Born charges with their ground state (15 atoms, 4×4×4 k-mesh, further k-points of its own for the field's response): 27 s on 16 vCPUs (AMD EPYC).", "pydefect, finite-size charge corrections, 13 runs: 2 to 4 s each on 4 vCPUs, summing to 36 s.", "Its runs, timed or not, include those on the perfect crystal, and the semilocal search for the defect's structures."]}}